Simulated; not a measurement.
{"formula": "SrCa5O6", "space_group": "C2/m", "property": "Seebeck coefficient against doping and temperature", "of": {"carriers": "electrons"}, "method": {"name": "Boltzmann equation at a constant relaxation time, on HSE06's bands with spin–orbit coupling, as our own script fitted them to its levels and r²SCAN's", "program": "The DFT code and BoltzTraP2 26.3.1"}, "notes": ["BoltzTraP2 interpolated the bands from 478 k-points that symmetry leaves distinct, and misses further points near the edges by about 2 meV.", "Each mass is that of one parabolic band with as many electrons and the same conductivity or Seebeck coefficient.", "The values without an axis are for grains of all orientations side by side. In so low a symmetry the axes are the conductivity's principal ones, which are found anew at each doping and temperature.", "While one sign of carrier conducts, the coefficient depends on how the relaxation time changes with energy, and not on its length. The second set of values has scattering in proportion to the density of states, which in doped crystals missed measurements by more, nearly always falling short, and sometimes had the wrong sign.", "The highest power factor is sought among the dopings of 10¹⁷ to 10²¹ per cm³ that give the coefficient the carriers' own sign, and leave the Fermi level within 0.5 eV of the gap.", "Doping only moves the Fermi level in the static crystal's bands, which is crude at 10²¹ per cm³. Phonon drag and polarons are left out, and whether the crystal can be so doped or so heated isn't calculated.", "The remaining notes are on the crystal's structure and ground state.", "The gap in r²SCAN is typically 20 to 30% too narrow, by our tests."], "caution": "Some of these results are doubtful; see the notes after them.", "values": {"net_doping_per_cm3": [1e+18, 1e+19, 1e+20, 1e+21], "seebeck_coefficient_microvolt_per_K": {"300 K": [-522, -326, -145, -39], "600 K": [-614, -416, -225, -73], "900 K": [-666, -468, -273, -102]}, "seebeck_coefficient_with_scattering_by_density_of_states_microvolt_per_K": {"300 K": [-465, -273, -108, -27], "600 K": [-564, -367, -181, -50], "900 K": [-618, -421, -229, -72]}, "seebeck_coefficient_by_axis_microvolt_per_K": {"best conducting": {"300 K": [-520, -324, -145, -38], "600 K": [-613, -415, -224, -75], "900 K": [-667, -469, -274, -107]}, "second": {"300 K": [-518, -322, -143, -40], "600 K": [-612, -414, -223, -74], "900 K": [-664, -466, -271, -101]}, "third": {"300 K": [-530, -332, -148, -39], "600 K": [-617, -419, -227, -69], "900 K": [-668, -470, -275, -97]}}, "conductivity_over_relaxation_time_1e18_per_ohm_m_s": {"300 K": [0.052, 0.52, 5.1, 50], "600 K": [0.051, 0.51, 5.0, 49], "900 K": [0.05, 0.5, 5.0, 48]}, "conductivity_over_relaxation_time_by_axis_1e18_per_ohm_m_s": {"best conducting": {"300 K": [0.053, 0.53, 5.2, 50], "600 K": [0.052, 0.52, 5.1, 50], "900 K": [0.051, 0.51, 5.1, 49]}, "second": {"300 K": [0.053, 0.53, 5.2, 50], "600 K": [0.051, 0.51, 5.1, 49], "900 K": [0.05, 0.5, 4.9, 48]}, "third": {"300 K": [0.048, 0.48, 5.0, 49], "600 K": [0.049, 0.49, 4.9, 49], "900 K": [0.049, 0.49, 4.9, 47]}}, "fermi_level_above_the_conduction_band_bottom_eV": {"300 K": [-0.09, -0.02, 0.06, 0.28], "600 K": [-0.23, -0.11, 0.02, 0.28], "900 K": [-0.4, -0.22, -0.03, 0.26]}, "conductivity_mass_in_electron_masses": {"300 K": [0.55, 0.55, 0.55, 0.57], "600 K": [0.56, 0.56, 0.56, 0.57], "900 K": [0.56, 0.56, 0.57, 0.59]}, "seebeck_mass_in_electron_masses": {"300 K": [1.3, 1.3, 1.3, 1.3], "600 K": [1.3, 1.3, 1.3, 1.3], "900 K": [1.3, 1.3, 1.3, 1.2]}, "highest_power_factor_over_relaxation_time_1e10_W_per_m_K2_s": {"300 K": 11, "600 K": 31, "900 K": 54}, "doping_at_that_power_factor_per_cm3": {"300 K": 1e+20, "600 K": 4e+20, "900 K": 5e+20}, "seebeck_coefficient_at_that_power_factor_microvolt_per_K": {"300 K": -132, "600 K": -128, "900 K": -146}, "gap_of_these_bands_eV": 5.18}, "structure": {"cell": {"a": 5.954, "b": 10.314, "c": 5.949, "beta": 109.48}, "sites": [["Sr", "2a", 0, 0, 0], ["Ca", "2d", 0, 0.5, 0.5], ["Ca", "4g", 0, 0.3334, 0], ["Ca", "4h", 0, 0.1683, 0.5], ["O", "4i", 0.2582, 0, 0.7435], ["O", "8j", 0.2433, 0.3281, 0.7462]], "relaxed_in": "r²SCAN", "starting_structure": "a calculated one from the Alexandria database"}, "ground_state": {"method": "r²SCAN", "program": "dft", "energy_above_hull_meV_per_atom": 19, "magnetic_order": "none"}, "notes_on_the_results": {"notes": ["The bands are r²SCAN's, corrected by a fit to HSE06's own levels at 43 k-points. Near the edges the fit misses a point that is left out of it by about 4 meV, on average.", "The bands have a gap of 5.18 eV, against a gap of 4.09 eV in r²SCAN with spin–orbit coupling.", "Within 0.3 eV of their bottom, the conduction bands have minima at the zone-boundary point k = (0, 1, 0) (one valley) and at the zone-boundary point k = (0.5, 0.5, −0.5) (2 valleys, 0.01 eV higher). Here k is in the reciprocal axes of the conventional cell. Valleys with a barrier of under 15 meV between them count as one."], "on_the_method": {"known_error": "In our only tests with gaps over 1 eV in r²SCAN, on three oxides and TiCoSb, whose gaps reach 2.2 eV, it fell short of all 14 measured coefficients, typically by a third."}}, "run_times": {"this_property": ["r²SCAN+SOC single point with band energies, 8 runs (12 atoms, 60 k-points): from 10 s (bands at 10 k-points) to 35 s (bands at 134 k-points) on 16 vCPUs (AMD EPYC), summing to 2.9 min.", "Gaussian-process model of a hybrid's correction to the bands, 3 runs: 2 to 4 s each on 4 vCPUs (AMD EPYC), summing to 9 s.", "HSE06+SOC single point with band energies, 2 runs (12 atoms, 3×3×3 k-mesh, light settings): 96 s (bands at 18 k-points) and 1.9 min (bands at 15 k-points) on 16 vCPUs (AMD EPYC).", "BoltzTraP2, band interpolation and Boltzmann transport (12 atoms, 15 bands, 478 irreducible k-points): 9 s on 4 vCPUs (AMD EPYC).", "BoltzTraP2, band interpolation and search for valleys (12 atoms, 15 bands, 478 irreducible k-points): 7 s on 4 vCPUs (AMD EPYC).", "Together these used 1.7 vCPU-hours."]}}